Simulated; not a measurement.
{"formula": "HfZrO4", "space_group": "P2_1/c", "property": "relaxed structure and formation energy", "method": {"name": "r²SCAN", "program": "dft", "known_error": "On oxides and halides in our tests, it missed measured formation enthalpies by 0.07 eV per atom and volumes by 1% on average. Its competing phases and elements may have used any of our builds. Put on one zero, their energies agreed within 0.13 meV per atom in nine of ten, but about one magnetic run in fifty ended in another state."}, "notes": ["A learned potential took the relaxation's first steps, and DFT finished it. No distortion of lower symmetry was looked for, except any that an order of spins or orbitals brings, so the crystal may be unstable against one.", "The values with spin–orbit coupling rest on a further run, with no atom moved. All the others leave it out.", "The hull is built from a list of measured and predicted phases of these elements, in the same method. Most of those were relaxed by a learned potential and then loosely by DFT, which in a few left the potential's cell as it was.", "In our tests the cohesive energies of 22 transition metals missed by 0.4 eV per atom on average, and a compound carries its elements' errors in proportion.", "A label such as O1 counts that element's sites, in the structure's order.", "The formation energy is relative to hcp Hf, ω-Zr (lower in r²SCAN than its usual form) and O₂ molecules.", "The relaxed crystal is itself among the listed phases, one from the Materials Project.", "The gap in r²SCAN is typically 20 to 30% too narrow, by our tests."], "structure": {"cell": {"a": 5.834, "b": 4.853, "c": 5.833, "beta": 112.55}, "sites": [["Hf", "2a", 0, 0, 0], ["Zr", "2d", 0.5, 0, 0.5], ["O", "4e", 0.151, 0.1963, 0.3452], ["O", "4e", 0.3456, 0.6929, 0.6507]], "relaxed_in": "r²SCAN", "before_relaxation": {"source": "a calculated one from the Materials Project", "space_group": "P2_1/c", "cell": {"a": 5.866, "b": 4.91, "c": 5.873, "beta": 112.63}, "sites": [["Hf", "2a", 0, 0, 0], ["Zr", "2d", 0.5, 0, 0.5], ["O", "4e", 0.1473, 0.1943, 0.3448], ["O", "4e", 0.3464, 0.6873, 0.6472]]}}, "values": {"formation_energy_eV_per_atom": -3.72, "energy_above_hull_meV_per_atom": 52, "cohesive_energy_eV_per_atom": 7.62, "band_gap_eV": 4.28, "gap_is_direct": true, "least_direct_gap_eV": 4.28, "density_g_per_cm3": 7.27, "volume_Å3_per_atom": 12.71, "magnetic_order": "none", "formation_energy_with_spin_orbit_eV_per_atom": -3.718, "band_gap_with_spin_orbit_eV": 4.26, "least_direct_gap_with_spin_orbit_eV": 4.26, "dimensions_of_bonding": 3, "is_polar": false, "nearest_neighbours_Å": {"Hf–O": 2.09, "Zr–O": 2.1}, "neighbours": {"Hf": "6 O at 2.09 Å [HfO₆ octahedron, angles 79 to 101°]", "Zr": "6 O (2 at 2.10 and 4 at 2.11 Å) [ZrO₆ octahedron, angles 79 to 101°]", "O1": "2 Hf at 2.09 Å and 1 Zr at 2.11 Å", "O2": "1 Hf at 2.09 Å and 2 Zr at 2.10 and 2.11 Å"}, "shortest_distances_of_other_pairs_Å": {"Hf–Zr": 3.24, "Hf–Hf": 3.79, "Zr–Zr": 3.79}, "lowest_mixture_of_other_formulas": [{"formula": "HfO2", "space_group": "P2_1/c", "share_of_atoms": 0.5, "formation_energy_eV_per_atom": -3.802, "structure_is_from": "the Materials Project"}, {"formula": "ZrO2", "space_group": "P2_1/c", "share_of_atoms": 0.5, "formation_energy_eV_per_atom": -3.742, "structure_is_from": "the Materials Project"}], "energy_above_that_mixture_meV_per_atom": 52}, "notes_on_the_results": {"notes": ["Through its 6 O, Hf shares edges with 2 Zr, and corners with 4 Hf (Hf–O–Hf 130°) and 4 Zr. Through its 6 O, Zr shares edges with 2 Hf, and corners with 4 Hf and 4 Zr (Zr–O–Zr 129°).", "Another structure of this formula, one from the Materials Project in space group I4_1md, lies 14 meV per atom below the crystal. That structure has a formation energy of −3.734 eV per atom and 11.2 Å³ per atom, and is listed with 24 atoms in its primitive cell. On its own mesh of k-points, that structure's gap is 4.8 eV in r²SCAN.", "No moments survive from a start with parallel spins.", "The band gap is direct, at Γ."]}, "run_times": {"relaxation_and_ground_state": ["The learned potential PET-MAD, first guess at the structure, which DFT may not use (12 atoms): 12 s on 4 vCPUs (AMD EPYC).", "r²SCAN single point, 3 runs (12 atoms): from 6 s (36 k-points) to 24 s (240 k-points) on 4 vCPUs (Intel Xeon), summing to 52 s.", "r²SCAN relaxation (12 atoms, 64 k-points, 5 steps): 15 s on 4 vCPUs (Intel Xeon).", "r²SCAN single point with band energies (12 atoms, 64 k-points, bands at 144 k-points): 8 s on 16 vCPUs (Intel Xeon).", "r²SCAN single point with band energies (12 atoms, 64 k-points, bands at 16 k-points): 11 s on 4 vCPUs (Intel Xeon).", "r²SCAN+SOC single point with band energies (12 atoms, 36 k-points, bands at 13 k-points): 6 s on 16 vCPUs (Intel Xeon).", "Together these used 9.7 vCPU-minutes."]}}